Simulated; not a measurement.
{"formula": "MgNi2Ir", "space_group": "Cmmm", "property": "Bader charges", "method": {"name": "r²SCAN, with Bader's analysis of the density", "program": "our DFT code", "known_error": "In our tests on over 100 crystals, our DFT code's and VASP's mean charges of an element differed by 0.01 e in the median, and by about 0.3 e at most, in perchlorates, where our DFT code's match a calculation with all the electrons."}, "notes": ["A Bader charge is not an oxidation state: in a salt it's usually smaller, and in an alloy it also counts how the atoms share the space.", "Our own script averages the atoms' charges, and gives any maximum of the density on a bond between two like atoms of a non-metal or metalloid to those atoms.", "Electrons between the atoms, as in an electride, count as an atom's unless the density has a maximum there.", "The values leave out spin–orbit coupling."], "structure": {"cell": {"a": 5.315, "b": 7.08, "c": 2.681}, "sites": [["Mg", "2a", 0, 0, 0], ["Ni", "4f", 0.25, 0.25, 0.5], ["Ir", "2b", 0.5, 0, 0]], "relaxed_in": "r²SCAN", "starting_structure": "a calculated one from the Alexandria database"}, "values": {"mean_charges_e": {"Mg": 1.58, "Ni": -0.37, "Ir": -0.84}, "mean_basin_volumes_Å3": {"Mg": 5.0, "Ni": 13.6, "Ir": 18.4}}, "ground_state": {"method": "r²SCAN", "program": "our DFT code", "energy_above_hull_meV_per_atom": 106, "magnetic_order": "none"}, "run_times": {"this_property": ["Our DFT code, r²SCAN single point with Bader charges (4 atoms, 4,394 k-points, spin-polarised): 83 s on 16 vCPUs (AMD EPYC)."]}}